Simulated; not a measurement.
{"formula": "Ag2GeSiTe4", "space_group": "Fmm2", "property": "Seebeck coefficient against doping and temperature", "of": {"carriers": "holes"}, "method": {"name": "Boltzmann equation at a constant relaxation time, on r²SCAN's bands with spin–orbit coupling and without rVV10", "program": "The DFT code and BoltzTraP2 26.3.1", "known_error": "In our tests on six undoped semimetals at 300 K, it had the wrong sign in four, and missed the measured coefficients by 9 to 177 μV/K. In later tests with the DFT code on ScAs and WSi₂, whose bands overlap by over 1 eV, it had the right signs, and missed their small coefficients by up to 7 μV/K. In our tests on 18 doped crystals with gaps under 1 eV in r²SCAN, it missed 76 measured coefficients by 24 μV/K in the median, and nine in ten by under 100."}, "notes": ["BoltzTraP2 interpolated the bands from 401 k-points that symmetry leaves distinct, and misses further points near the edges by about 1 meV.", "The undoped values hang on the gap, and the coefficient above all on the assumption that electrons and holes have the same relaxation time.", "Each mass is that of one parabolic band with as many holes and the same conductivity or Seebeck coefficient. Those are of the holes alone, and count the undoped crystal's own among them.", "The values without an axis are for grains of all orientations side by side.", "While one sign of carrier conducts, the coefficient depends on how the relaxation time changes with energy, and not on its length. The second set of values has scattering in proportion to the density of states, which in doped crystals missed measurements by more, nearly always falling short, and sometimes had the wrong sign.", "Doping only moves the Fermi level in the static crystal's bands, which is crude at 10²¹ per cm³. Phonon drag and polarons are left out, and whether the crystal can be so doped or so heated isn't calculated.", "The remaining notes are on the crystal's structure and ground state.", "The ground state's two gaps alone don't show whether spin–orbit coupling has inverted the bands.", "r²SCAN+rVV10 puts Cu's and Ag's filled d levels too high, so such a compound's gap is typically 0.6 to 1.1 eV too narrow, and can close."], "caution": "Some of these results are doubtful; see the notes after them.", "values": {"net_doping_per_cm3": [1e+18, 1e+19, 1e+20, 1e+21], "seebeck_coefficient_microvolt_per_K": {"300 K": [146, 218, 96, 46], "600 K": [-4, 140, 180, 86], "900 K": [-31, 20, 207, 118]}, "seebeck_coefficient_with_scattering_by_density_of_states_microvolt_per_K": {"300 K": [-57, 142, 27, 2], "600 K": [-122, -62, 64, 10], "900 K": [-106, -100, 12, 25]}, "seebeck_coefficient_by_axis_microvolt_per_K": {"a": {"300 K": [191, 220, 95, 43], "600 K": [29, 166, 177, 76], "900 K": [2, 52, 207, 103]}, "b": {"300 K": [-87, 208, 120, 78], "600 K": [-127, 12, 236, 146], "900 K": [-142, -90, 246, 182]}, "c": {"300 K": [153, 215, 89, 26], "600 K": [5, 138, 160, 53], "900 K": [-13, 31, 179, 77]}}, "conductivity_over_relaxation_time_1e18_per_ohm_m_s": {"300 K": [0.15, 0.72, 6.1, 40], "600 K": [0.99, 1.1, 5.5, 38], "900 K": [2.7, 2.7, 5.2, 35]}, "conductivity_over_relaxation_time_by_axis_1e18_per_ohm_m_s": {"a": {"300 K": [0.29, 1.5, 13, 80], "600 K": [1.8, 2.2, 11, 74], "900 K": [4.9, 4.9, 10, 67]}, "b": {"300 K": [0.058, 0.16, 1.5, 20], "600 K": [0.54, 0.44, 1.7, 22], "900 K": [1.7, 1.6, 2.3, 24]}, "c": {"300 K": [0.099, 0.49, 3.9, 19], "600 K": [0.61, 0.69, 3.3, 17], "900 K": [1.5, 1.5, 2.9, 15]}}, "undoped_seebeck_coefficient_microvolt_per_K": {"300 K": -31, "600 K": -22, "900 K": -36}, "undoped_seebeck_coefficient_with_scattering_by_density_of_states_microvolt_per_K": {"300 K": -165, "600 K": -126, "900 K": -106}, "undoped_seebeck_coefficient_by_axis_microvolt_per_K": {"a": {"300 K": 22, "600 K": 9, "900 K": -3}, "b": {"300 K": -214, "600 K": -138, "900 K": -146}, "c": {"300 K": -19, "600 K": -12, "900 K": -17}}, "undoped_conductivity_over_relaxation_time_1e18_per_ohm_m_s": {"300 K": 0.14, "600 K": 1.0, "900 K": 2.7}, "undoped_conductivity_over_relaxation_time_by_axis_1e18_per_ohm_m_s": {"a": {"300 K": 0.25, "600 K": 1.8, "900 K": 4.9}, "b": {"300 K": 0.078, "600 K": 0.56, "900 K": 1.7}, "c": {"300 K": 0.092, "600 K": 0.62, "900 K": 1.5}}, "undoped_carriers_of_each_sign_per_cm3": {"300 K": 7.4e+17, "600 K": 6.2e+18, "900 K": 2e+19}, "fermi_level_below_the_valence_band_top_eV": {"300 K": [-0.05, 0.01, 0.12, 0.33], "600 K": [-0.08, -0.05, 0.09, 0.31], "900 K": [-0.11, -0.09, 0.03, 0.29]}, "conductivity_mass_in_electron_masses": {"300 K": [0.39, 0.39, 0.46, 0.71], "600 K": [0.46, 0.47, 0.52, 0.75], "900 K": [0.57, 0.57, 0.6, 0.8]}, "seebeck_mass_in_electron_masses": {"300 K": [0.53, 0.55, 0.74, 1.5], "600 K": [0.74, 0.75, 0.89, 1.5], "900 K": [0.99, 0.99, 1.1, 1.5]}, "highest_power_factor_over_relaxation_time_1e10_W_per_m_K2_s": {"300 K": 8.4, "600 K": 28, "900 K": 49}, "doping_at_that_power_factor_per_cm3": {"300 K": 9e+20, "600 K": 9e+20, "900 K": 9e+20}, "seebeck_coefficient_at_that_power_factor_microvolt_per_K": {"300 K": 47, "600 K": 89, "900 K": 123}, "with_a_coefficient_of_at_least_100_microvolt_per_K": {"highest_power_factor_over_relaxation_time_1e10_W_per_m_K2_s": {"300 K": 5.4, "600 K": 28}, "doping_at_that_power_factor_per_cm3": {"300 K": 9e+19, "600 K": 7e+20}, "seebeck_coefficient_at_that_power_factor_microvolt_per_K": {"300 K": 101, "600 K": 101}}, "gap_of_these_bands_eV": 0.1}, "structure": {"cell": {"a": 8.201, "b": 9.843, "c": 11.857}, "sites": [["Ag", "8b", 0.25, 0.25, 0], ["Ge", "4a", 0, 0, 0.2319], ["Si", "4a", 0, 0, 0.7604], ["Te", "8c", 0, 0.2222, 0.6589], ["Te", "8d", 0.2497, 0, 0.8922]], "relaxed_in": "r²SCAN+rVV10", "starting_structure": "a calculated one from the Alexandria database"}, "ground_state": {"method": "r²SCAN+rVV10", "program": "dft", "energy_above_hull_meV_per_atom": 72, "magnetic_order": "none"}, "notes_on_the_results": {"notes": ["The undoped crystal's own electrons and holes change the coefficient by 10 μV/K or more up to 10¹⁸ per cm³ at 300 K, up to 10¹⁹ at 600 K and up to 10²⁰ at 900 K, and the second set's often at heavier doping and lower temperature too. Those values, of which some even have their sign reversed, hang on the gap, and on giving electrons and holes the same relaxation time. r²SCAN usually makes a gap too narrow. HSE06 gives these bands a gap of 0.41 eV.", "The bands have a gap of 0.10 eV, against a gap of 0.17 eV without spin–orbit coupling. A narrow gap or an overlap can change much with the method, and these results with it.", "Within 0.3 eV of their top, the valence bands have maxima at Γ (one valley), at the zone-boundary point k = (1, 0, 0) (one valley, 0.12 eV lower) and at a point near k = (0.04, 0.54, 0.99) (2 valleys, in one spin–orbit branch, 0.24 eV lower). Here k is in the reciprocal axes of the conventional cell. Valleys with a barrier of under 15 meV between them count as one. Where the coupling parts the spins, a valley that is named for a point may lie beside it.", "The highest power factor is sought among the dopings of 10¹⁷ to 10²¹ per cm³ that give the coefficient the carriers' own sign, and leave the Fermi level within 0.5 eV of the gap. At 300 and 600 K its coefficient is under 100 μV/K in size, so the carriers' own conduction of heat would leave a poor thermoelectric."]}, "run_times": {"this_property": ["r²SCAN single point, 2 runs (8 atoms): 9 s (36 k-points) and 26 s (192 k-points) on 4 vCPUs (AMD EPYC).", "r²SCAN single point with band energies (8 atoms, 96 k-points, bands at 115 k-points): 17 s on 16 vCPUs (AMD EPYC).", "r²SCAN single point with band energies (8 atoms, 96 k-points, bands at 42 k-points): 26 s on 4 vCPUs (AMD EPYC).", "r²SCAN+SOC single point with band energies, 4 runs (8 atoms, 72 k-points): from 35 s (bands at 42 k-points) to 72 s (bands at 164 k-points) on 16 vCPUs (Intel Xeon), summing to 3.6 min.", "BoltzTraP2, band interpolation and Boltzmann transport (8 atoms, 12 bands, 401 irreducible k-points): 14 s on 4 vCPUs (AMD EPYC).", "BoltzTraP2, band interpolation and search for valleys (8 atoms, 12 bands, 401 irreducible k-points): 13 s on 4 vCPUs (AMD EPYC).", "Together these used 68 vCPU-minutes."]}}